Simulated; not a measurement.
{"formula": "La3Y4Ag", "space_group": "P4/mmm", "property": "magnetic ground state among collinear orders", "method": {"name": "r²SCAN", "program": "dft", "known_error": "On metals with no moment on V to Ni or in an f shell in our tests, it told rightly whether a magnet has a net moment or is an antiferromagnet in 4 of 7, gave moments to 7 of 18 that have no magnetic order, and made weak magnets' moments several times too large. Its competing phases and elements may have used any of our builds. Put on one zero, their energies agreed within 0.13 meV per atom in nine of ten, but about one magnetic run in fifty ended in another state."}, "notes": ["The moments are spins alone, and a site's is that within a sphere whose radius is about 0.4 of its atom's shortest bond.", "A label such as La2 counts that element's sites, in the structure's order.", "r²SCAN can give a metal moments that are too large, or that the real one lacks, and can choose the wrong order."], "caution": "Some of these results are doubtful; see the notes after them.", "structure": {"cell": {"a": 3.749, "c": 18.529}, "sites": [["La", "1a", 0, 0, 0], ["La", "2g", 0, 0, 0.2709], ["Y", "2h", 0.5, 0.5, 0.1357], ["Y", "2h", 0.5, 0.5, 0.4074], ["Ag", "1b", 0, 0, 0.5]], "relaxed_in": "r²SCAN", "starting_structure": "a calculated one from the Alexandria database"}, "values": {"magnetic_order": "antiferromagnetic", "kind_of_order_is_decided_in_this_method": true, "net_moment_μB_per_formula_unit": 0.0, "site_moments_μB": {"La2": [0.04, -0.04], "Y2": [0.29, -0.29]}, "list_of_orders": [{"order": "the ground state's order (spins opposed in all of the Y2–Y2 pairs at 3.55 Å and none at 3.70 Å)", "energy_meV_per_magnetic_atom": -50}, {"order": "another order", "energy_meV_per_magnetic_atom": -47}, {"order": "spins opposed in none of the Y2–Y2 pairs at 3.55 Å, none of the Y1–Y1 pairs at 3.70 Å, none of the Y2–Y2 pairs at 3.70 Å and all of the Y1–Y2 pairs at 5.15 Å (0.1 μB on La and 0.3 to 0.6 μB on only 3/4 of the Y)", "energy_meV_per_magnetic_atom": -22}, {"order": "spins opposed in none of the Y2–Y2 pairs at 3.55 Å, none of the Y1–Y1 pairs at 3.70 Å, none of the Y2–Y2 pairs at 3.70 Å and all of the Y1–Y2 pairs at 5.15 Å (0.1 μB on La and 0.3 μB on Y)", "energy_meV_per_magnetic_atom": 0}]}, "ground_state": {"method": "r²SCAN", "program": "dft", "energy_above_hull_meV_per_atom": 19}, "notes_on_the_results": {"notes": ["By their coarse meshes of k-points, the list's energies can be several meV off.", "Spins are opposed in all of the Y2–Y2 pairs at 3.43 Å and in none at 3.75 Å. The spins form alternating (001) layers, 3.4 to 15.1 Å apart.", "This is the lowest state found from 27 collinear starts. The list's distances and energies, per magnetic atom, are from rougher runs with fewer k-points, on the structure relaxed from parallel spins. With the two compared states relaxed and with the full k-points, this state lies 65 meV per magnetic atom below the state that parallel spins led to. Some spins of a parallel start turned over by themselves, so there is no relaxed parallel state to compare with. The list leaves out further states, from −8.9 up. The atoms that count as magnetic here are half of the Y."]}}